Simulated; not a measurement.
{"formula": "Ra3Sb2S8", "space_group": "P-3m1", "property": "Mössbauer parameters", "of": {"nucleus": "121Sb"}, "method": {"name": "r²SCAN+rVV10", "program": "dft", "known_error": "In our tests its isomer shifts missed 16 measured ones by 0.5 mm/s on average, and its quadrupole couplings missed 83 measured ones of various elements, three of them Sb's, by 10% in the median."}, "notes": ["The parameters are for atoms at rest. Velocities are for the γ ray of 37.13 keV. The coupling is eQVzz, for the ground level's tabulated quadrupole moment Q of −543 mb (Stone, IAEA, INDC(NDS)-0833, 2021).", "The isomer shift is against InSb, from the density at the nucleus by a straight line that is fitted to the measured shifts of 16 sites. In our tests that line put InSb itself at +0.47 mm/s, and not at zero. How well it ranks similar crystals hasn't been tested.", "Spin–orbit coupling is left out, which can move the gradients at and beside Sb. In our tests it moved some heavy elements' by next to nothing, and Bi's in Bi₂Se₃ by over half.", "The remaining notes are on the crystal's structure and ground state.", "Nearly all the compounds of Ra from which the hull is built are copies of like elements' compounds, so a missing competing phase is likelier than usual.", "The gap in r²SCAN+rVV10 is typically 20 to 30% too narrow, by our tests."], "values": {"sites": {"Sb": {"isomer_shift_mm_per_s": 2.94, "quadrupole_coupling_mm_per_s": 0.2, "Vzz_1e21_V_per_m2": -0.45, "asymmetry": 0, "Vzz_axis": "along c (towards a neighbouring S)"}}}, "structure": {"cell": {"a": 6.97, "c": 9.173}, "sites": [["Ra", "1a", 0, 0, 0], ["Ra", "2d", "1/3", "2/3", 0.3807], ["Sb", "2d", "1/3", "2/3", 0.7925], ["S", "2d", "1/3", "2/3", 0.0437], ["S", "6i", 0.1581, 0.8419, 0.6871]], "relaxed_in": "r²SCAN+rVV10", "starting_structure": "a guess, made by putting other elements into another crystal's structure, with its cell estimated from like compounds, by learned potentials and a fit to DFT's volumes"}, "ground_state": {"method": "r²SCAN+rVV10", "program": "dft", "energy_above_hull_meV_per_atom": 30, "magnetic_order": "none"}, "notes_on_the_results": {"notes": ["By Löwdin's projections, Sb's valence shell holds 1.29 s and 2.49 p electrons, of which the p orbital along the axis of Vzz holds 0.83 electrons, and the two across it 0.83 each on average. These counts move charge from anions to cations, so they compare only between sites with like neighbours, and to about 0.03 electron. In our tests an imbalance of under 0.2 electron followed the gradient poorly. In a few test crystals an s electron was worth about −19 mm/s of shift, and a p electron +1."]}, "run_times": {"this_property": ["r²SCAN+rVV10 single point with electric field gradients (13 atoms, 108 k-points): 50 s on 4 vCPUs (Intel Xeon).", "r²SCAN+rVV10 single point (13 atoms, 108 k-points): 51 s on 4 vCPUs (Intel Xeon).", "Together these used 6.7 vCPU-minutes."]}}